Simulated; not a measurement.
{"formula": "In4Sn3O12", "space_group": "P1", "property": "point defect", "of": {"defect": "O vacancy", "site": ["O", "1a", 0.574, 0.105, 0.4609]}, "method": {"name": "HSE06 supercell at one k-point, with the atoms held where r²SCAN left them after a search in PBEsol, and corrected for its size", "program": "VASP 6.6.1, with our DFT code for the band gap and the permittivities, and pydefect 0.10.1 for the correction", "known_error": "Seven anion vacancies' levels were 0.5 eV from measured ones on average."}, "notes": ["The remaining notes are on the crystal's structure and ground state.", "The gap of an oxide of Zn, Cd, In or tetravalent Sn in r²SCAN is often half the real one."], "caution": "Some of these results are doubtful; see the notes after them.", "structure": {"cell": {"a": 6.184, "b": 6.242, "c": 6.273, "alpha": 99.47, "beta": 99.46, "gamma": 99.46}, "sites": [["In", "1a", 0, 0, 0], ["In", "1a", 0.0924, 0.5525, 0.2547], ["In", "1a", 0.5343, 0.2897, 0.18], ["In", "1a", 0.7058, 0.8153, 0.4666], ["Sn", "1a", 0.2558, 0.0831, 0.5444], ["Sn", "1a", 0.3968, 0.6902, 0.8627], ["Sn", "1a", 0.7922, 0.3746, 0.7243], ["O", "1a", 0.0781, 0.5859, 0.9063], ["O", "1a", 0.2159, 0.2647, 0.294], ["O", "1a", 0.3022, 0.7595, 0.5544], ["O", "1a", 0.3403, 0.0032, 0.9568], ["O", "1a", 0.4521, 0.373, 0.7511], ["O", "1a", 0.478, 0.6252, 0.1739], ["O", "1a", 0.574, 0.105, 0.4609], ["O", "1a", 0.7147, 0.7684, 0.8058], ["O", "1a", 0.8106, 0.2736, 0.0248], ["O", "1a", 0.8144, 0.4975, 0.4479], ["O", "1a", 0.9856, 0.1179, 0.6822], ["O", "1a", 0.9841, 0.8667, 0.2874]], "relaxed_in": "r²SCAN", "starting_structure": "a calculated one from the Materials Project"}, "values": {"host_band_gap_eV": 2.75, "stable_charges": [2, 1, 0], "further_charges_may_be_stable": true, "transition_levels": [{"charges": "+2/+1", "above_valence_band_eV": 2.71, "below_conduction_band_eV": 0.04, "kind": "shallow donor"}, {"charges": "+1/0", "above_valence_band_eV": 2.75, "below_conduction_band_eV": 0.0, "kind": "shallow donor"}]}, "ground_state": {"method": "r²SCAN", "program": "our DFT code", "energy_above_hull_meV_per_atom": 40, "magnetic_order": "none"}, "notes_on_the_results": {"notes": ["Charges from +2 to 0 were calculated, in a supercell of 76 atoms whose images lie 9.5 Å apart. There, at one mean-value k-point, away from Γ, VASP relaxed seven defect structures with PBEsol, and then, with r²SCAN, the best at each charge that the defect held. A relaxation stops, often at its first step in the second functional, once it is predicted to gain under 4 meV more in the first or 8 meV in the second, and that gain is counted. One that runs out of steps may have up to 50 meV left. The size correction (after Kumagai and Oba) uses a static permittivity of 15.9 to 19.7 by axis. Of three sites it is on the one that is lowest at a charge of +2, by 0.09 and 0.38 eV in PBEsol. Its other charges were started only there, and on another site its levels may differ. Of the twelve sites that O has, only three were calculated.", "VASP then ran HSE06 on two of the defect's structures and on the perfect cell, with the atoms held. Those are the states that were stable in r²SCAN or might become so, and the hybrid hasn't tested any other charge. The valence-band top is the perfect cell's highest level, moved by r²SCAN's step from its k-point to the true top, and the gap of 2.7 eV is HSE06's by our DFT code. These values leave out spin–orbit coupling, which hardly changes the ground state's gap.", "As the Fermi level rises through the gap, the defect's charge goes from +2 to +1, then 0. (+2/+1) is shallow: no deeper state of its electron was found, and a hydrogen-like model with a calculated band mass of 0.2 free-electron masses binds it by roughly 0.035 eV. (+1/0) is shallow: no deeper state of its electron was found, and a hydrogen-like model with a calculated band mass of 0.2 free-electron masses binds it by under 0.01 eV. No negative state was found to be stable in the gap.", "Counting from the valence-band top, the study from r²SCAN's energies, in the same gap, has (+2/+1) shallow, about 0.035 eV from the conduction-band bottom by a hydrogen-like model; (+1/0) shallow, under 0.01 eV from the conduction-band bottom by a hydrogen-like model.", "At a charge of +2, its 2 nearest In (at first 2.11 to 2.26 Å away) move by 0.1 to 0.3 Å outwards, its 2 nearest Sn (at first 2.11 to 2.23 Å away) move about 0.2 Å outwards, and its nearest O (at first 2.56 Å away) moves about 0.2 Å inwards.", "No run was made at a negative charge, since the search stops where PBEsol shows no level of the defect's own for more electrons, so such a state isn't ruled out.", "A shallow level's depth isn't the hybrid's own, since the model takes its mass and permittivity from the study in r²SCAN. HSE06 often makes so wide a gap too narrow, by a few tenths of an eV or, in the widest, by over 2 eV, so levels may lie further from one edge or both than is given, and one just inside the true gap may be missed.", "Another form of this crystal is 1 meV per atom lower, so this one may be unstable to a distortion that this supercell can't hold."]}, "run_times": {"this_property": ["Our DFT code, r²SCAN single point (19 atoms, 48 k-points): 17 s on 4 vCPUs (AMD EPYC).", "Our DFT code, HSE06 single point with band energies (19 atoms, 48 k-points, bands at 1 k-point): 2.6 min on 16 vCPUs (AMD EPYC).", "Our DFT code, r²SCAN single point with band energies (19 atoms, 100 k-points, bands at 4 k-points): 13 s on 16 vCPUs (AMD EPYC).", "Our DFT code, r²SCAN DFPT Γ-point phonons, permittivity and Born charges with their ground state (19 atoms, 75 k-points, further k-points of its own for the field's response): 5.1 min on 16 vCPUs (AMD EPYC).", "pydefect, finite-size charge corrections, 9 runs: 2 to 3 s each on 4 vCPUs (AMD EPYC), summing to 21 s.", "Its runs, timed or not, include those on the perfect crystal, and the semilocal search for the defect's structures."]}}